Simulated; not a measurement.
{"material": "amorphous Si₉₅K₅ oxide", "family": "silicate glasses and oxynitrides", "design": {"base": "Si", "second": "K", "second_percent": 5, "third": null, "third_percent": 0, "fourth": null, "fourth_percent": 0, "nitrogen": 0}, "nominal_atomic_percent": {"K": 1.71, "O": 65.81, "Si": 32.48}, "method": "The learned potential PET-MAD-S 1.6 cooled 6 melts of about 100 atoms (starting temperature 4400 to 4500 K) at 97 to 99 K/ps, with its pressure corrected to DFT's, to 45% of their starting temperature, and then to 300 K in a few ps. r²SCAN+rVV10 then relaxed each glass's atoms and volume at 0 K. Springs kept the hot anions from pairing. So fast a quench leaves more disorder than a real glass has, and the composition may really crystallise or unmix. VASP then calculated the cells in r²SCAN+rVV10 at one k-point, without spin. A cell counts as relaxed if no force is over 0.15 eV/Å. A learned potential proposes how the ions follow a strain or a field, and directions in which it slides are pinned. That can leave one cell's modulus a fifth too high. The moduli are Voigt's averages, an upper bound. Neighbours are counted within 1.32 times the cation's usual distance to its three nearest anions, and their means are over the cations. The mean bond length averages each kind of bond's median. The formation energy is from the elements' crystals and molecules, whose runs had their own cutoff and k-meshes, with no correction. The electrons' responses are plain r²SCAN's. The spectrum is of independent electrons on a finer mesh, with the empty bands raised by HSE06's shift. Tauc's line is fitted where α is 30,000 to 200,000 per cm, and no gap is given where it ends well below the cells' lowest transitions. The index is at 633 nm, from ε∞ in a finite field, with that spectrum's dispersion.", "check_against_measurements": {"summary": "Against measurements on dense films and bulk glasses of oxides and oxynitrides, this method's mean error, and its root-mean-square error in a change, were: density 1% low and 5% (45 cases); Young's modulus 18% low and 21% (29 cases); index 1% high and 3% (34 cases); dielectric constant κ 3% low and 37% (76 cases); Tauc gap 13% low and 23% (31 cases, and 1 with no value). Over amorphous materials of all sorts, they were 1% high and 2% for 50 bond lengths, and 1% high and 13% for 53 coordination numbers. No formation energy or thermal conductivity was compared.", "properties": {"density": {"bar": "met", "least_change_taken_as_resolved": "12%"}, "Young's modulus": {"bar": "missed, with an error in a change of 21% (23% among films), against a bar of 11% and 64% for predicting no change", "least_change_taken_as_resolved": "26%"}, "refractive index": {"bar": "missed, with an error in a change of 4.1% among films, against a bar of 3.5% and 19% for predicting no change", "least_change_taken_as_resolved": "7%"}, "dielectric constant κ": {"bar": "missed, with an error in a change of 37% (45% among films), against a bar of 15% and 90% for predicting no change", "least_change_taken_as_resolved": "57%"}, "Tauc gap": {"bar": "missed, with an error in a change of 23%, against a bar of 9% and 39% for predicting no change", "least_change_taken_as_resolved": "26%"}, "mean bond length": {"bar": "missed, with an error in a change of 2.7% among films, against a bar of 2% and 22% for predicting no change", "least_change_taken_as_resolved": "4%"}, "mean coordination number": {"bar": "missed, with an error in a change of 13% (15% among films), against a bar of 10% and 69% for predicting no change", "least_change_taken_as_resolved": "17%"}}}, "density_g_per_cm3": {"mean": 2.21, "standard_error": 0.03, "cells": 6}, "youngs_modulus_gpa": {"mean": 61.207, "standard_error": 2.638, "cells": 6}, "refractive_index": {"mean": 1.452, "standard_error": 0.004, "cells": 4}, "static_dielectric_constant": {"mean": 4.089, "standard_error": 0.045, "cells": 4}, "tauc_gap_ev": {"mean": 7.818, "standard_error": 0.043, "cells": 4}, "mean_coordination": {"mean": 4.137, "standard_error": 0.036, "cells": 6}, "mean_bond_length_angstrom": {"mean": 1.727, "standard_error": 0.022, "cells": 6}, "formation_energy_ev_per_atom": {"mean": -2.959, "standard_error": 0.009, "cells": 6}, "reuss_lower_bound_on_youngs_modulus_gpa": 52.808, "neighbours": {"K": {"O": {"number": 6.5, "median_distance_angstrom": 3.023}}, "O": {"K": {"number": 0.165, "median_distance_angstrom": 3.023}, "Si": {"number": 1.982, "median_distance_angstrom": 1.62}}, "Si": {"O": {"number": 4.015, "median_distance_angstrom": 1.62}}}, "spectrum": {"note": "Near and below the gap it includes the defect states that so fast a quench leaves.", "photon_energy_ev": [6.8, 7.3, 7.8, 8.3, 8.8, 9.3, 9.8, 10.3, 10.8], "epsilon_2": [0.015, 0.03, 0.048, 0.088, 0.189, 0.397, 0.701, 0.918, 1.255]}, "notes_on_the_results": {"remarks": ["HSE06's highest filled and lowest empty levels at Γ, which may be a defect's, lie 5.21, 5.87, 5.38, 5.40 eV apart in the cells. It puts the six levels on each side of the gap 1.04 eV further apart, on average, than r²SCAN does.", "Tauc's line is fitted to the cells' mean r²SCAN spectrum of independent electrons, raised by that much, where α is 30,000 to 200,000 cm⁻¹. α first reaches 10,000 cm⁻¹ at 7.50 eV and 100,000 cm⁻¹ at 9.25 eV.", "The cells' own indices are 1.453, 1.446, 1.462, 1.445, and those cells' mean density is 2.167 g/cm³."]}, "run_times": ["melt and quench on the learned potential PET-MAD-S 1.6 (with VASP's single points, to correct its pressure), 4 runs (99 to 102 atoms): 3,650 to 4,857 s each on 4 vCPUs (Intel Xeon).", "r²SCAN+rVV10 relaxation in VASP, 6 runs (99 to 102 atoms): 294 to 1,036 s each on 16 vCPUs (AMD EPYC, Intel Xeon).", "r²SCAN response to a field in VASP, 4 runs (99 to 102 atoms): 827 to 2,275 s each on 16 vCPUs (AMD EPYC, Intel Xeon).", "r²SCAN+rVV10 force constants in VASP, 4 runs (99 to 102 atoms): 546 to 1,060 s each on 16 vCPUs (AMD EPYC, Intel Xeon).", "r²SCAN+rVV10 elastic constants in VASP, 6 runs (99 to 102 atoms): 602 to 1,216 s each on 16 vCPUs (AMD EPYC, Intel Xeon).", "HSE06 levels in VASP, 4 runs (99 to 102 atoms): 137 to 209 s each on 16 vCPUs (AMD EPYC, Intel Xeon).", "r²SCAN optical spectrum in VASP, 4 runs (99 to 102 atoms): 379 to 1,182 s each on 16 vCPUs (AMD EPYC, Intel Xeon).", "melt and quench on the learned potential PET-MAD-S 1.6, 2 runs (99 atoms): 3,939 to 9,451 s each on 4 vCPUs (AMD EPYC, Intel Xeon).", "r²SCAN response to a field in VASP (again, by damped steps, as the Born charges had missed their sum rule) (99 atoms): 2,559 s on 16 vCPUs (AMD EPYC)."]}